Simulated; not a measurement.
{"formula": "HfPd2Au", "space_group": "P4/mmm", "property": "Mössbauer parameters", "of": {"nucleus": "197Au"}, "method": {"name": "r²SCAN", "program": "dft", "known_error": "Those of linear gold(I) were 11 to 38% too small, and those of square-planar gold(III) up to 1.9 mm/s off, most of all where the measured one is near zero."}, "notes": ["Spin–orbit coupling is left out, which can move the gradients at and beside Hf and Au. In our tests it moved some heavy elements' by next to nothing, and Bi's in Bi₂Se₃ by over half.", "The line was fitted to shifts from −1.47 to +2.45 mm/s, so one outside that range may be further off."], "structure": {"cell": {"a": 3.446, "c": 5.709}, "sites": [["Hf", "1a", 0, 0, 0], ["Pd", "2h", 0.5, 0.5, 0.2471], ["Au", "1b", 0, 0, 0.5]], "relaxed_in": "r²SCAN", "starting_structure": "a calculated one from the Alexandria database"}, "values": {"sites": {"Au": {"isomer_shift_mm_per_s": null, "quadrupole_splitting_mm_per_s": 2.39, "Vzz_1e21_V_per_m2": 22.6, "asymmetry": 0, "Vzz_axis": "along c (towards a neighbouring Hf)"}}}, "ground_state": {"method": "r²SCAN", "program": "dft", "energy_above_hull_meV_per_atom": 88, "magnetic_order": "none"}, "notes_on_the_results": {"notes": ["The parameters are for atoms at rest. Velocities are for the γ ray of 77.3 keV. The splitting has the sign of eQVzz, for the ground level's tabulated quadrupole moment Q of +547 mb (Stone, IAEA, INDC(NDS)-0833, 2021).", "At Au the isomer shift comes out as +2.88 mm/s.", "By Löwdin's projections in the DFT code, Au's d orbitals hold 9.68 electrons, and dxy + dx²−y² − (dxz + dyz)/2 − dz² is +0.12, with z along the axis of Vzz. These counts move charge from anions to cations, so they compare only between sites with like neighbours, and to about 0.03 electron. A positive imbalance makes Vzz more positive, but uneven p orbitals, which aren't counted, often outweigh it.", "The isomer shift is against a source in Pt, from the density at the nucleus by a straight line that is fitted to the measured shifts of 12 sites. It misses those by nearly a fifth of their range, so the shift isn't given as a value."]}, "run_times": {"this_property": ["r²SCAN single point with electric field gradients (4 atoms, 14,336 k-points): 2.7 min on 4 vCPUs (Intel Xeon).", "r²SCAN single point with electric field gradients on a coarser k-mesh as a check (4 atoms, 5,780 k-points): 91 s on 4 vCPUs (Intel Xeon).", "r²SCAN single point (4 atoms, 3,072 k-points): 44 s on 4 vCPUs (Intel Xeon).", "Together these used 20 vCPU-minutes."]}}